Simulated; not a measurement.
{"reaction": "WHCl5 → WCl5 + H", "what": "Loss of H from pentachlorohydridotungsten as a radical, in the gas", "about": "Each species is calculated as one uncharged molecule in vacuum, in its lowest form found, whatever its form in a real solid, liquid or vapour. Molecules are chosen to fill series, and some have never been made.", "series": ["Loss of X from WCl5X as a radical, in the gas", "Loss of H from WHZ5 as a radical, in the gas"], "method": {"program": "The DFT code, in Gaussian basis sets, with all electrons and scalar relativity (X2C).", "structures": "Shapes, conformers and spins were searched with the learned potential OrbMol-v2. The lowest few of each spin were then relaxed in PBE0-D3(BJ), which also gave the harmonic vibrations. That used x2c-TZVPPall on C and H, and the energies' basis on other atoms.", "energies": "Single points on those structures, each with a search for lower electronic states, in x2c-TZVPPall (quadruple zeta from K on) with added diffuse functions, and with no counterpoise correction. Open shells are unrestricted, and so is a singlet where that lowers it. Each species has the spin that is lowest in ωB97M-V, which is the main method. ωB97M(2) is a double hybrid. Its second-order term can fail badly for a partly filled d shell, above all in the first row.", "CCSD(T)": "On restricted Hartree–Fock orbitals, in x2c-TZVPPall, plus MP2's change on going to x2c-QZVPPall with added diffuse functions. Hf to Hg instead have cc-pwCVTZ-PP and cc-pwCVQZ-PP, with core potentials. The valence is correlated, with any shells just under it, and the rest is frozen. It isn't extrapolated to a complete basis.", "thermal_terms": "An ideal gas at 1 bar, of rigid rotors with PBE0-D3(BJ)'s unscaled harmonic vibrations. The entropy of modes under about 100 cm⁻¹ is damped by Grimme's formula. Only one conformer counts, so entropies and free energies of floppy molecules are rough. All the methods share these terms, and the spin–orbit shift.", "charges_and_bond_orders": "Intrinsic charges and spin populations come from the DFT code's own form of intrinsic atomic orbitals, and bond orders are Wiberg–Mayer indices in similar orbitals.", "spin_orbit_coupling": "Its shift is that of self-consistent two-component PBE0, in a triple-zeta basis with spin–orbit core potentials on heavy atoms. A light degenerate radical has its first-order lowering instead, and a free F, Cl or Br atom has its hydride's shift plus that lowering (an atom's from the DFT code's built-in PBE atom)."}, "check_against_measurements": "This reaction counts as unchecked, as the check had too few cases like it. On 30 measured transition metals' bond enthalpies (nearly all to F, Cl or methyl, and none of them to Zr or Hf), ωB97M-V is off by a mean of 18 kJ/mol (4.8%), and passes the marks that were set beforehand.", "check_of_the_search": "Of 139 random reactions that were searched again, with 2.5 times the effort and other random starts, 0 of 263 species and 2 of 32 saddles came out over 4 kJ/mol lower. The largest fall in a barrier was 41 kJ/mol (13%). The reaction enthalpies moved by a mean of 0.1 kJ/mol (0.04%). That leaves out 1 whose repeat hadn't ended.", "doubts": ["WCl5 has a degenerate ground state, whose spin–orbit lowering (about 13 kJ/mol to first order) is treated only roughly, and may be missed in part or wholly. Every method shares that error."], "products_less_reactants": {"enthalpy_at_298_K_kJ_per_mol": {"ωB97M-V": 129.1, "PBE0-D3(BJ)": 135.7, "r²SCAN-D4": 148.3, "ωB97M(2)": 139.9, "CCSD(T)": 140.2}, "agreement": "The 5 values agree on its sign. They span 19 kJ/mol, or 15% of ωB97M-V's.", "its_parts_kJ_per_mol": {"ωB97M-V electronic energy": 154.6, "spin–orbit shift": -8.0, "PBE0-D3(BJ) zero-point energy": -23.6, "heating to 298 K": 6.1}, "PBE0-D3(BJ)_entropy_at_298_K_J_per_mol_K": 105, "ωB97M-V_Gibbs_energy_at_1_bar_kJ_per_mol": {"298 K": 98, "500 K": 77, "700 K": 55}, "D3(BJ)_dispersion's_part_of_PBE0's_value_kJ_per_mol": 3.3}, "the_broken_bond_in_PBE0-D3(BJ)": {"ligand": "H", "distances_Å": {"W–H": 1.655}, "bond_order": 0.76, "relaxed_force_constant_N_per_m": 264, "ligand's_intrinsic_charge_e": -0.04, "ligand's_Bader_charge_e": -0.15, "electronic_energy_to_part_the_unrelaxed_fragments_kJ_per_mol": 220, "their_relaxation_afterwards_kJ_per_mol": {"the rest": -59, "the ligand": 0}}, "ceilings_on_the_rate": {"method": "A rough ceiling, as no path was searched: the equilibrium constant, times the rate at which the two products would rejoin if every collision of hard spheres 5 Å across did so, and at most kT/h. A barrier to rejoining, a change of spin or the need to line up makes the real rate lower, perhaps by powers of ten. It's the forward rate alone, in the high-pressure limit, so a small molecule at a reactor's pressure can be far slower, and a surface far faster. The rates aren't checked against measurements, and an error of 10 kJ/mol changes one 8-fold at 300 °C. The methods share their entropies, whose error can be tenfold too, and isn't in the spread.", "200 °C": {"log10_of_the_rate_per_s": {"ωB97M-V": 1.8, "PBE0-D3(BJ)": 1.1, "r²SCAN-D4": -0.3, "ωB97M(2)": 0.6, "CCSD(T)": 0.6}, "spread_across_methods_in_powers_of_ten": 2.1, "in_ωB97M-V": {"set_by": "the products' parting", "ΔH_kJ_per_mol": 131, "log10_of_the_prefactor_of_exp(−ΔH/RT)_per_s": 16.3}}, "300 °C": {"log10_of_the_rate_per_s": {"ωB97M-V": 4.3, "PBE0-D3(BJ)": 3.7, "r²SCAN-D4": 2.5, "ωB97M(2)": 3.3, "CCSD(T)": 3.3}, "spread_across_methods_in_powers_of_ten": 1.7, "in_ωB97M-V": {"set_by": "the products' parting", "ΔH_kJ_per_mol": 132, "log10_of_the_prefactor_of_exp(−ΔH/RT)_per_s": 16.3}}, "400 °C": {"log10_of_the_rate_per_s": {"ωB97M-V": 6.0, "PBE0-D3(BJ)": 5.5, "r²SCAN-D4": 4.5, "ωB97M(2)": 5.2, "CCSD(T)": 5.1}, "spread_across_methods_in_powers_of_ten": 1.5, "in_ωB97M-V": {"set_by": "the products' parting", "ΔH_kJ_per_mol": 133, "log10_of_the_prefactor_of_exp(−ΔH/RT)_per_s": 16.4}}}, "species": [{"species": "WHCl5", "name": "pentachlorohydridotungsten", "formula": "HCl5W", "spin": "singlet", "starts_relaxed": {"by the learned potential": 16, "by DFT, until clearly higher": 3}, "in_PBE0-D3(BJ)": {"bonds_to_the_centre": [{"ligand": "H", "count": 1, "distances_Å": {"W–H": 1.655}, "bond_order": 0.76, "relaxed_force_constant_N_per_m": 264, "ligand's_intrinsic_charge_e": -0.04}, {"ligand": "Cl", "count": 4, "distances_Å": {"W–Cl": 2.29}, "bond_order": 0.92, "relaxed_force_constant_N_per_m": 158, "ligand's_intrinsic_charge_e": -0.24}, {"ligand": "Cl", "count": 1, "distances_Å": {"W–Cl": 2.249}, "bond_order": 1.06, "relaxed_force_constant_N_per_m": 248, "ligand's_intrinsic_charge_e": -0.17}], "angles_degrees": {"Cl–W–Cl": [83, 85, 89, 90, 123, 124, 145, 146], "Cl–W–H": [71, 73, 132, 133]}, "centre's_charge_e": {"intrinsic": 1.23, "Bader": 2.37}, "dipole_moment_D": 0.79, "highest_filled_level_eV": -8.56, "orbital_gap_eV": 3.87, "zero_point_energy_kJ_per_mol": 40.6, "entropy_at_298_K_J_per_mol_K": 416, "strongest_harmonic_infrared_bands_[cm⁻¹,km/mol]": [[159, 18], [357, 88], [384, 114], [392, 106], [793, 10]], "atoms_Å": "W 0.000 0.000 0.000; H -1.458 0.741 0.256; Cl -1.487 -0.976 -1.441; Cl 0.323 2.220 0.162; Cl 1.812 -0.376 1.345; Cl 1.385 -0.077 -1.818; Cl -1.087 -1.224 1.603"}}, {"species": "WCl5", "name": "tungsten pentachloride", "formula": "Cl5W", "spin": "doublet", "⟨S²⟩_in_ωB97M-V": 0.755, "starts_relaxed": {"by the learned potential": 16, "by DFT, until clearly higher": 6}, "in_PBE0-D3(BJ)": {"bonds_to_the_centre": [{"ligand": "Cl", "count": 2, "distances_Å": {"W–Cl": 2.3}, "bond_order": 0.88, "relaxed_force_constant_N_per_m": 226, "ligand's_intrinsic_charge_e": -0.32}, {"ligand": "Cl", "count": 2, "distances_Å": {"W–Cl": 2.233}, "bond_order": 1.04, "relaxed_force_constant_N_per_m": 250, "ligand's_intrinsic_charge_e": -0.21}, {"ligand": "Cl", "count": 1, "distances_Å": {"W–Cl": 2.219}, "bond_order": 1.07, "relaxed_force_constant_N_per_m": 264, "ligand's_intrinsic_charge_e": -0.18}], "angles_degrees": {"Cl–W–Cl": [89, 91, 116, 122, 177]}, "centre's_charge_e": {"intrinsic": 1.24, "Bader": 2.3}, "centre's_intrinsic_spin_population": 0.86, "dipole_moment_D": 0.67, "highest_filled_level_eV": -6.97, "orbital_gap_eV": 2.32, "zero_point_energy_kJ_per_mol": 17.0, "entropy_at_298_K_J_per_mol_K": 407, "strongest_harmonic_infrared_bands_[cm⁻¹,km/mol]": [[120, 22], [369, 156], [397, 149], [417, 9], [426, 81]], "atoms_Å": "W 0.000 0.000 0.000; Cl 0.737 0.326 -2.154; Cl -2.106 0.159 -0.725; Cl -0.787 -0.233 2.148; Cl 1.057 -1.947 0.122; Cl 0.979 1.917 0.596"}}, {"species": "H", "name": "hydrogen atom", "formula": "H", "smiles": "[H]", "spin": "doublet", "⟨S²⟩_in_ωB97M-V": 0.75}], "run_times": ["search over shapes, conformers and spins, with the learned potential OrbMol-v2, 2 runs (6 to 7 atoms): 15 to 26 s each on 4 vCPUs (AMD EPYC).", "PBE0-D3(BJ) relaxations and vibrations, in the DFT code (7 atoms): 373 s on 8 vCPUs (AMD EPYC).", "single points in four functionals, with PBE0's charges and bond orders, in the DFT code (7 atoms): 59 s on 8 vCPUs (AMD EPYC).", "PBE0-D3(BJ) relaxations and vibrations, in the DFT code, 2 runs (1 to 6 atoms): 4 to 1,772 s each on 4 vCPUs (AMD EPYC, Intel Xeon).", "single points in four functionals, with PBE0's charges and bond orders, in the DFT code, 2 runs (1 to 6 atoms): 7 to 186 s each on 4 vCPUs (AMD EPYC, Intel Xeon).", "PBE0 single points without and with spin–orbit coupling, in the DFT code, 3 runs (1 to 7 atoms): 3 to 89 s each on 4 vCPUs (AMD EPYC).", "CCSD(T) in a triple-zeta basis, and MP2 in a quadruple-zeta one, in the DFT code, 2 runs (6 to 7 atoms): 63 to 639 s each on 16 vCPUs (AMD EPYC).", "CCSD(T) in a triple-zeta basis, and MP2 in a quadruple-zeta one, in the DFT code (1 atoms): 2 s on 4 vCPUs (AMD EPYC).", "PBE0-D3(BJ) single points of the two unrelaxed fragments, in the DFT code (6 atoms): 43 s on 4 vCPUs (AMD EPYC)."]}